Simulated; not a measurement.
{"formula": "Mg2MnSbO6", "space_group": "P2_1/m", "property": "electric field gradients and quadrupole couplings", "method": {"name": "r²SCAN+U (U = 1.7 eV on Mn)", "program": "dft", "known_error": "In our tests on 74 crystals, none a known magnet or with a U, 83 quadrupole couplings lay typically 10% from the measured ones, but small ones can be far off, and in four salts with nearly degenerate d orbitals Fe's Mössbauer splittings were mostly 1.6 to 3 times too large."}, "notes": ["The gradients are for atoms at rest. Vzz is the tensor's principal value of largest size. A coupling is the size of eQVzz/h, for the isotope's tabulated quadrupole moment Q (Stone, IAEA, INDC(NDS)-0833, 2021). A site's number counts its element's sites in the structure's order.", "Spin–orbit coupling is left out, which can move the gradients at and beside Sb. In our tests it moved some heavy elements' by next to nothing, and Bi's in Bi₂Se₃ by over half.", "The gradients are those of the magnetic state, whose order, uneven filling of the orbitals or slight distortion can give a site a gradient or an asymmetry that the structure's symmetry forbids. Where it makes a site's atoms differ, the largest is given. An NQR line leaves out the hyperfine field of that order, which would split it.", "The remaining notes are on the crystal's structure and ground state.", "Another structure of this formula, one from Alexandria in space group P1, lies 55 meV per atom below the crystal.", "In our tests on oxides, the gap in r²SCAN with a U missed measured ones by 0.5 eV on average, and was about as often too wide as too narrow.", "r²SCAN+U can choose the wrong magnetic order, or give one to a crystal that really has none."], "caution": "The crystal's structure or ground state is in some doubt; see the notes after the results.", "structure": {"cell": {"a": 5.244, "b": 7.451, "c": 5.344, "beta": 94.72}, "sites": [["Mg", "2e", 0.0261, 0.25, 0.5694], ["Mg", "2e", 0.5331, 0.25, 0.0276], ["Mn", "2a", 0, 0, 0], ["Sb", "2d", 0.5, 0, 0.5], ["O", "2e", 0.6336, 0.25, 0.4202], ["O", "2e", 0.892, 0.25, 0.9273], ["O", "4f", 0.1687, 0.063, 0.3208], ["O", "4f", 0.3438, 0.0705, 0.8015]], "relaxed_in": "r²SCAN+U (U = 1.7 eV on Mn)", "starting_structure": "a calculated one from the Alexandria database"}, "values": {"sites": {"Mg1": {"Vzz_1e21_V_per_m2": -1.85, "asymmetry": 0.0, "isotope": "25Mg", "quadrupole_coupling_size_MHz": 8.9, "highest_NQR_line_MHz": 2.67}, "Mg2": {"Vzz_1e21_V_per_m2": -1.9, "asymmetry": 0.18, "isotope": "25Mg", "quadrupole_coupling_size_MHz": 9.15, "highest_NQR_line_MHz": 2.73}, "Mn": {"Vzz_1e21_V_per_m2": -2.56, "asymmetry": 0.47, "isotope": "55Mn", "quadrupole_coupling_size_MHz": 20.4, "highest_NQR_line_MHz": 5.89}, "Sb": {"Vzz_1e21_V_per_m2": 15.6, "asymmetry": 0.61, "Vzz_axis": "towards a neighbouring O", "isotope": "121Sb", "quadrupole_coupling_size_MHz": 205, "highest_NQR_line_MHz": 57.7}, "O1": {"Vzz_1e21_V_per_m2": 7.21, "asymmetry": 0.36, "isotope": "17O", "quadrupole_coupling_size_MHz": 4.46, "highest_NQR_line_MHz": 1.31}, "O2": {"Vzz_1e21_V_per_m2": 7.27, "asymmetry": 0.29, "isotope": "17O", "quadrupole_coupling_size_MHz": 4.5, "highest_NQR_line_MHz": 1.33}, "O3": {"Vzz_1e21_V_per_m2": 8.79, "asymmetry": 0.56, "isotope": "17O", "quadrupole_coupling_size_MHz": 5.44, "highest_NQR_line_MHz": 1.55}, "O4": {"Vzz_1e21_V_per_m2": 9.7, "asymmetry": 0.04, "isotope": "17O", "quadrupole_coupling_size_MHz": 6.0, "highest_NQR_line_MHz": 1.8}}}, "ground_state": {"method": "r²SCAN+U", "program": "dft", "energy_above_hull_meV_per_atom": 84, "magnetic_order": "antiferromagnetic"}, "notes_on_the_results": {"notes": ["By Löwdin's projections, Sb's p orbital along the axis of Vzz holds 0.62 electrons, and the two across it 0.61 each on average. These counts move charge from anions to cations, so they compare only between sites with like neighbours, and to about 0.03 electron. In our tests an imbalance of under 0.2 electron followed the gradient poorly.", "The remaining notes are on the crystal's structure and ground state.", "The electrons with a U may settle in several states, and this is the lowest that a search found in this cell."]}, "run_times": {"this_property": ["r²SCAN+U single point with electric field gradients (40 atoms, 96 k-points, spin-polarised): 68 s on 16 vCPUs (Intel Xeon).", "r²SCAN+U single point (40 atoms, 96 k-points, spin-polarised): 29 s on 16 vCPUs (AMD EPYC).", "Together these used 26 vCPU-minutes."]}}